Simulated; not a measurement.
{"formula": "Cd2Ru(CN)6", "space_group": "P-31m", "property": "Seebeck coefficient against doping and temperature", "of": {"carriers": "electrons"}, "method": {"name": "Boltzmann equation at a constant relaxation time, on HSE06's bands with spin–orbit coupling, as our own script fitted them to its levels and r²SCAN's", "program": "The DFT code and BoltzTraP2 26.3.1", "known_error": "In our only tests with gaps over 1 eV in r²SCAN, on three oxides and TiCoSb, whose gaps reach 2.2 eV, it fell short of all 14 measured coefficients, typically by a third."}, "notes": ["BoltzTraP2 interpolated the bands from 80 k-points that symmetry leaves distinct, and misses further points near the edges by about 1 meV.", "Each mass is that of one parabolic band with as many electrons and the same conductivity or Seebeck coefficient.", "The values without an axis are for grains of all orientations side by side.", "While one sign of carrier conducts, the coefficient depends on how the relaxation time changes with energy, and not on its length. The second set of values has scattering in proportion to the density of states, which in doped crystals missed measurements by more, nearly always falling short, and sometimes had the wrong sign.", "Doping only moves the Fermi level in the static crystal's bands, which is crude at 10²¹ per cm³. Phonon drag and polarons are left out, and whether the crystal can be so doped or so heated isn't calculated.", "The remaining notes are on the crystal's structure and ground state.", "The gap in r²SCAN is typically 20 to 30% too narrow, by our tests."], "structure": {"cell": {"a": 6.355, "c": 6.623}, "sites": [["Cd", "2c", "1/3", "2/3", 0], ["Ru", "1b", 0, 0, 0.5], ["C", "6k", 0.2494, 0, 0.3155], ["N", "6k", 0.3846, 0, 0.1949]], "relaxed_in": "r²SCAN", "starting_structure": "a calculated one from the Open Quantum Materials Database"}, "values": {"net_doping_per_cm3": [1e+18, 1e+19, 1e+20, 1e+21], "seebeck_coefficient_microvolt_per_K": {"300 K": [-464, -270, -105, -65], "600 K": [-569, -373, -194, -103], "900 K": [-653, -456, -269, -134]}, "seebeck_coefficient_with_scattering_by_density_of_states_microvolt_per_K": {"300 K": [-409, -218, -66, 43], "600 K": [-499, -303, -120, 11], "900 K": [-560, -363, -173, -33]}, "seebeck_coefficient_by_axis_microvolt_per_K": {"a": {"300 K": [-465, -271, -106, -56], "600 K": [-569, -372, -192, -93], "900 K": [-648, -451, -263, -126]}, "c": {"300 K": [-462, -268, -103, -80], "600 K": [-571, -375, -197, -119], "900 K": [-662, -465, -280, -147]}}, "conductivity_over_relaxation_time_1e18_per_ohm_m_s": {"300 K": [0.034, 0.33, 3.1, 21], "600 K": [0.03, 0.3, 2.8, 19], "900 K": [0.025, 0.24, 2.3, 17]}, "conductivity_over_relaxation_time_by_axis_1e18_per_ohm_m_s": {"a": {"300 K": [0.033, 0.33, 3.1, 21], "600 K": [0.03, 0.29, 2.8, 18], "900 K": [0.024, 0.24, 2.3, 16]}, "c": {"300 K": [0.035, 0.34, 3.2, 23], "600 K": [0.031, 0.3, 2.9, 21], "900 K": [0.026, 0.26, 2.5, 20]}}, "fermi_level_above_the_conduction_band_bottom_eV": {"300 K": [-0.07, -0.01, 0.09, 0.3], "600 K": [-0.21, -0.09, 0.05, 0.27], "900 K": [-0.38, -0.2, -0.01, 0.23]}, "conductivity_mass_in_electron_masses": {"300 K": [0.84, 0.84, 0.9, 1.3], "600 K": [0.94, 0.95, 1.0, 1.5], "900 K": [1.1, 1.2, 1.2, 1.6]}, "seebeck_mass_in_electron_masses": {"300 K": [0.8, 0.8, 0.82, 2.2], "600 K": [0.9, 0.91, 0.98, 1.9], "900 K": [1.1, 1.2, 1.2, 1.7]}, "highest_power_factor_over_relaxation_time_1e10_W_per_m_K2_s": {"300 K": 8.9, "600 K": 20, "900 K": 31}, "doping_at_that_power_factor_per_cm3": {"300 K": 1e+21, "600 K": 1e+21, "900 K": 1e+21}, "seebeck_coefficient_at_that_power_factor_microvolt_per_K": {"300 K": -65, "600 K": -103, "900 K": -134}, "with_a_coefficient_of_at_least_100_microvolt_per_K": {"highest_power_factor_over_relaxation_time_1e10_W_per_m_K2_s": {"300 K": 3.6}, "doping_at_that_power_factor_per_cm3": {"300 K": 6e+19}, "seebeck_coefficient_at_that_power_factor_microvolt_per_K": {"300 K": -137}}, "gap_of_these_bands_eV": 3.97}, "ground_state": {"method": "r²SCAN", "program": "dft", "energy_above_hull_meV_per_atom": 133, "magnetic_order": "none"}, "notes_on_the_results": {"notes": ["The bands are r²SCAN's, corrected by a fit to HSE06's own levels at 37 k-points. Near the edges the fit misses a point that is left out of it by about 2 meV, on average.", "The bands have a gap of 3.97 eV, against a gap of 3.11 eV in r²SCAN with spin–orbit coupling.", "Within 0.3 eV of their bottom, the conduction bands have minima at Γ (one valley) and at L (3 valleys, 0.28 eV higher). Valleys with a barrier of under 15 meV between them count as one.", "The highest power factor is sought among the dopings of 10¹⁷ to 10²¹ per cm³ that give the coefficient the carriers' own sign, and leave the Fermi level within 0.5 eV of the gap. At 300, 600 and 900 K it is still rising at one of those limits. At 300 K its coefficient is under 100 μV/K in size, so the carriers' own conduction of heat would leave a poor thermoelectric."]}, "run_times": {"this_property": ["r²SCAN+SOC single point with band energies, 3 runs (15 atoms, 4×4×4 k-mesh): from 7 s (bands at 7 k-points) to 13 s (bands at 75 k-points) on 16 vCPUs (AMD EPYC), summing to 33 s.", "Gaussian-process model of a hybrid's correction to the bands, 3 runs: 1 s each on 4 vCPUs, summing to 3 s.", "HSE06+SOC single point with band energies, 2 runs (15 atoms, 3×3×3 k-mesh, light settings): 3.1 min (bands at 12 k-points) and 3.3 min (bands at 18 k-points) on 16 vCPUs (Intel Xeon).", "BoltzTraP2, band interpolation and Boltzmann transport (15 atoms, 5 bands, 80 irreducible k-points): 3 s on 4 vCPUs (Intel Xeon).", "BoltzTraP2, band interpolation and search for valleys (15 atoms, 5 bands, 80 irreducible k-points): 2 s on 4 vCPUs (Intel Xeon).", "Together these used 1.9 vCPU-hours."]}}